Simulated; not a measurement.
{"formula": "Ba3Pd7Ge4", "space_group": "C2/m", "property": "orbital make-up of the electronic states", "method": {"name": "r²SCAN, with Löwdin's projections of the states", "program": "our DFT code", "known_error": "In our tests on 61 crystals, our DFT code and VASP agreed within 0.05 eV on a centre and 1 point on a share nine times in ten, but another choice of orbitals often changes a share by 10 to 60% of itself, and typically moves a centre by 0.1 eV, or by 0.3 for an early metal's d and 0.7 for a metal's p."}, "notes": ["Our DFT code projects the states on free atoms' orbitals, made orthogonal by Löwdin's method, and our own script averages over energy, so counts and shares are approximate.", "A shell's centre is the mean energy of the middle 80% of its filled states, over all its element's atoms, and its marks are the means around their 10% and 90% points. Its count includes its share of the bonds, so a formally empty shell has one too.", "Energies are from the Fermi level, and states are counted down to −12 eV, or −17 for Ba 5p, Ge 4s and Ge 4p. A shell may have gaps between its marks, so its centre is a mean and needn't be a level. Weight in a distant band can pull a mark far out, and the centre too.", "Densities of states are of both spins, and are converged to about 5%, except beside narrow peaks and in dips. Those at the Fermi level are averaged over about 0.1 eV, so beside a steep edge they take in its tail.", "The rest of the states lies in shells that aren't named, such as most elements' outer s, or in no orbital, as between the atoms. Most metals' empty p shells aren't projected on, so their neighbours' counts and shares take in part of that weight.", "The empty d shell of Ba is projected on for the shares, and not for the counts.", "The d shell of Ba is wide enough to take in part of the neighbours' states, so its weight at the Fermi level can be too high.", "These states are calculated without spin–orbit coupling, which would split Ba 5p."], "values": {"filled_shells": {"Ba 5p": {"electrons_per_atom": 6.0, "centre_eV": -13.65, "lower_mark_eV": -14.1, "upper_mark_eV": -12.7}, "Pd 4d": {"electrons_per_atom": 9.4, "centre_eV": -3.11, "lower_mark_eV": -4.7, "upper_mark_eV": -1.7}, "Ge 4s": {"electrons_per_atom": 1.6, "centre_eV": -8.75, "lower_mark_eV": -9.8, "upper_mark_eV": -2.9}, "Ge 4p": {"electrons_per_atom": 3.1, "centre_eV": -2.96, "lower_mark_eV": -5.2, "upper_mark_eV": -0.4}}, "states_at_the_fermi_level_per_eV_per_atom": 0.51, "mean_states_per_eV_per_atom_in_ranges_from_the_fermi_level": {"−1.5 to 0 eV": 0.47, "−0.3 to 0 eV": 0.48, "0 to 0.3 eV": 0.48, "0 to 1.5 eV": 0.48}, "shares_at_the_fermi_level_percent": {"Ge 4p": 42, "Pd 4d": 26, "Ba 5d": 18, "Ge 4s": 2, "the rest": 12}, "states_at_the_fermi_level_per_eV_per_atom_of_its_element": {"Ba 5d": 0.44, "Pd 4d": 0.26, "Ge 4s": 0.038, "Ge 4p": 0.76}}, "structure": {"cell": {"a": 16.821, "b": 4.222, "c": 11.131, "beta": 128.77}, "sites": [["Ba", "2a", 0, 0, 0], ["Ba", "4i", 0.3093, 0, 0.3108], ["Pd", "2c", 0, 0, 0.5], ["Pd", "4i", 0.1721, 0, 0.9093], ["Pd", "4i", 0.3057, 0, 0.5971], ["Pd", "4i", 0.4913, 0, 0.2842], ["Ge", "4i", 0.1013, 0, 0.3886], ["Ge", "4i", 0.3507, 0, 0.0062]], "relaxed_in": "r²SCAN", "starting_structure": "a calculated one from the Alexandria database"}, "ground_state": {"method": "r²SCAN", "program": "our DFT code", "energy_above_hull_meV_per_atom": 110, "magnetic_order": "none"}, "notes_on_the_results": {"notes": ["Within 1.5 eV of the Fermi level the density of states, per eV and atom and averaged over about 0.1 eV, is highest (0.72) at the lower end of that range. Within 1.5 eV of the Fermi level it is lowest (0.32) at −0.45 eV."]}, "run_times": {"this_property": ["Our DFT code, r²SCAN single point with density of states, 2 runs (14 atoms, 9×9×9 k-mesh, 17×17×17 k-mesh for the density of states): 8.1 to 8.9 min each on 16 vCPUs (Intel Xeon).", "Of these, the runs added for the analysis of the shells (methods run: r²SCAN) used 2.4 vCPU-hours.", "Of these, the runs added for the analysis of the Fermi level (methods run: r²SCAN) used 2.2 vCPU-hours.", "A calculation may also rest on runs that weren't added for it."]}}